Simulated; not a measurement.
{"formula": "SnSiSe4", "space_group": "P-42c", "property": "relaxed structure and formation energy", "method": {"name": "r²SCAN+rVV10", "program": "dft", "known_error": "On compounds with a large volume per atom in our tests, it missed measured formation enthalpies by 0.06 eV per atom and volumes by 1.7% on average. Its competing phases and elements may have used any of our builds. Put on one zero, their energies agreed within 0.13 meV per atom in nine of ten, but about one magnetic run in fifty ended in another state."}, "notes": ["A learned potential took the relaxation's first steps, and DFT finished it. No distortion of lower symmetry was looked for, except any that an order of spins or orbitals brings, so the crystal may be unstable against one.", "The values with spin–orbit coupling rest on a further run, with no atom moved. All the others leave it out.", "The hull is built from a list of measured and predicted phases of these elements, in the same method. Most of those were relaxed by a learned potential and then loosely by DFT, which in a few left the potential's cell as it was.", "The formation energy is relative to grey Sn, diamond Si and trigonal Se.", "Our list of phases has no other structure of this formula, so none was compared."], "caution": "Some of these results are doubtful; see the notes after them.", "values": {"formation_energy_eV_per_atom": -0.44, "energy_above_hull_meV_per_atom": 33, "cohesive_energy_eV_per_atom": 3.62, "band_gap_eV": 0.71, "gap_is_direct": false, "least_direct_gap_eV": 0.79, "density_g_per_cm3": 4.62, "volume_Å3_per_atom": 27.73, "magnetic_order": "none", "formation_energy_with_spin_orbit_eV_per_atom": -0.438, "band_gap_with_spin_orbit_eV": 0.69, "least_direct_gap_with_spin_orbit_eV": 0.75, "dimensions_of_bonding": 3, "is_polar": false, "nearest_neighbours_Å": {"Si–Se": 2.28, "Sn–Se": 2.56}, "neighbours": {"Sn": "4 Se at 2.56 Å [SnSe₄ tetrahedron, angles 104 to 121°]", "Si": "4 Se at 2.28 Å [SiSe₄ tetrahedron, angles 98 to 118°]", "Se": "1 Si at 2.28 Å and 1 Sn at 2.56 Å (Si–Se–Sn 103°)"}, "shortest_distances_of_other_pairs_Å": {"Sn–Si": 3.8}, "lowest_mixture_of_other_formulas": [{"formula": "SiSe2", "space_group": "P2_1/c", "share_of_atoms": 0.5, "formation_energy_eV_per_atom": -0.504, "structure_is_by_analogy": true}, {"formula": "SnSe2", "space_group": "P-3m1", "share_of_atoms": 0.5, "formation_energy_eV_per_atom": -0.443, "structure_is_from": "the Materials Project"}], "energy_above_that_mixture_meV_per_atom": 33}, "structure": {"cell": {"a": 5.861, "c": 9.689}, "sites": [["Sn", "2e", 0, 0, 0], ["Si", "2b", 0.5, 0, 0.25], ["Se", "8n", 0.2544, 0.2829, 0.6296]], "relaxed_in": "r²SCAN+rVV10", "before_relaxation": {"source": "a calculated one from the Alexandria database", "space_group": "P-42c", "cell": {"a": 6.037, "c": 9.725}, "sites": [["Sn", "2e", 0, 0, 0], ["Si", "2b", 0.5, 0, 0.25], ["Se", "8n", 0.2478, 0.2854, 0.6286]]}}, "notes_on_the_results": {"notes": ["Through its 4 Se, Sn shares corners with 4 Si. Through its 4 Se, Si shares corners with 4 Sn.", "The SiSe₂ in the mixture lies 15 meV per atom below a measured form, which is in space group Ibam (COD 2107125).", "No moments survive from a start with parallel spins.", "The band gap is indirect, from a point near k = (0.5, 0.38, 0) to Γ. The least direct gap lies at Γ. Here k is in the reciprocal axes of the conventional cell.", "At its size, the gap in r²SCAN+rVV10 is typically 20 to 40% too narrow, by our tests, and can be under half the real one."]}, "run_times": {"relaxation_and_ground_state": ["The learned potential PET-MAD, first guess at the structure, which DFT may not use (12 atoms): 18 s on 4 vCPUs (AMD EPYC).", "r²SCAN+rVV10 single point, 3 runs (12 atoms): from 19 s (36 k-points) to 39 s (128 k-points) on 4 vCPUs (AMD EPYC), summing to 92 s.", "r²SCAN+rVV10 relaxation (12 atoms, 75 k-points, 6 steps): 16 s on 16 vCPUs (AMD EPYC).", "r²SCAN+rVV10 single point with band energies (12 atoms, 64 k-points, bands at 63 k-points): 19 s on 16 vCPUs (AMD EPYC).", "r²SCAN+rVV10 single point with band energies (12 atoms, 64 k-points, bands at 11 k-points): 25 s on 4 vCPUs (AMD EPYC).", "r²SCAN+rVV10+SOC single point with band energies (12 atoms, 36 k-points, bands at 11 k-points): 23 s on 16 vCPUs (AMD EPYC).", "Together these used 24 vCPU-minutes."]}}